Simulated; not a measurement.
{"formula": "Ba2GaGeAs", "space_group": "Pmmn", "property": "relaxed structure and formation energy", "method": {"name": "r²SCAN+rVV10", "program": "dft"}, "notes": ["A learned potential took the relaxation's first steps, and DFT finished it. No distortion of lower symmetry was looked for, except any that an order of spins or orbitals brings, so the crystal may be unstable against one.", "The hull is built from a list of measured and predicted phases of these elements, in the same method. Most of those were relaxed by a learned potential and then loosely by DFT, which in a few left the potential's cell as it was.", "Our list of phases has no other structure of this formula, so none was compared."], "caution": "Some of these results are doubtful; see the notes after them.", "values": {"formation_energy_eV_per_atom": -0.91, "energy_above_hull_meV_per_atom": 44, "cohesive_energy_eV_per_atom": 3.83, "band_gap_eV": 0.0, "states_at_fermi_level_per_eV_per_atom": 0.06, "unenhanced_sommerfeld_coefficient_mJ_per_K2_per_mol_of_atoms": 0.15, "density_g_per_cm3": 5.23, "volume_Å3_per_atom": 31.23, "magnetic_order": "none", "dimensions_of_bonding": 3, "is_polar": false, "nearest_neighbours_Å": {"Ga–As": 2.45, "Ga–Ge": 2.54, "Ba–As": 3.32}, "neighbours": {"Ba": "3 As (2 at 3.32 and 1 at 3.41 Å), 3 Ge (2 at 3.46 and 1 at 3.61 Å) and 3 Ga (2 at 3.53 and 1 at 3.62 Å)", "Ga": "1 As at 2.45 Å and 2 Ge at 2.54 Å", "Ge": "2 Ga at 2.54 Å (120° apart) and 6 Ba (4 at 3.46 and 2 at 3.61 Å)", "As": "1 Ga at 2.45 Å and 6 Ba (4 at 3.32 and 2 at 3.41 Å)"}, "lowest_mixture_of_other_formulas": [{"formula": "BaGaGe", "space_group": "P6_3/mmc", "share_of_atoms": 0.48, "formation_energy_eV_per_atom": -0.665, "structure_is_from": "the Materials Project"}, {"formula": "Ba3GaAs3", "space_group": "Pnma", "share_of_atoms": 0.28, "formation_energy_eV_per_atom": -1.243, "structure_is_from": "the Materials Project"}, {"formula": "Ba5As4", "space_group": "Cmce", "share_of_atoms": 0.18, "formation_energy_eV_per_atom": -1.375, "structure_is_by_analogy": true}, {"formula": "BaGe2", "space_group": "Pnma", "share_of_atoms": 0.06, "formation_energy_eV_per_atom": -0.644, "structure_is_from": "the Materials Project"}], "energy_above_that_mixture_meV_per_atom": 44}, "structure": {"origin_choice": 2, "cell": {"a": 4.398, "b": 8.691, "c": 8.17}, "sites": [["Ba", "4e", 0.25, 0.0155, 0.2243], ["Ga", "2a", 0.25, 0.25, 0.5903], ["Ge", "2b", 0.25, 0.75, 0.5649], ["As", "2a", 0.25, 0.25, 0.8901]], "relaxed_in": "r²SCAN+rVV10", "before_relaxation": {"source": "a calculated one from the Alexandria database", "space_group": "Pmmn", "origin_choice": 2, "cell": {"a": 4.477, "b": 8.793, "c": 8.256}, "sites": [["Ba", "4e", 0.25, 0.0121, 0.2264], ["Ga", "2a", 0.25, 0.25, 0.5889], ["Ge", "2b", 0.25, 0.75, 0.5693], ["As", "2a", 0.25, 0.25, 0.8909]]}}, "notes_on_the_results": {"notes": ["The states at the Fermi level are averaged over about 0.1 eV. Its bands overlap so little that this average may be what gives it most of them, so they and the Sommerfeld coefficient are only rough.", "Through its 3 As, Ba shares edges with 3 Ba, and corners with 9 Ba (Ba–As–Ba 73 to 147°). That count leaves out Ga and Ge.", "The formation energy is relative to bcc Ba, α-Ga, diamond Ge and grey As.", "No moments survive from a start with parallel spins.", "It has no gap, as the valence and conduction bands overlap, by at least 0.07 eV.", "Its bands, in r²SCAN+rVV10, touch or overlap only slightly, and that functional can close a real gap."], "on_the_method": {"known_error": "On compounds with a large volume per atom in our tests, it missed measured formation enthalpies by 0.06 eV per atom and volumes by 1.7% on average. Its competing phases and elements may have used any of our builds. Put on one zero, their energies agreed within 0.13 meV per atom in nine of ten, but about one magnetic run in fifty ended in another state."}}, "run_times": {"relaxation_and_ground_state": ["The learned potential PET-MAD, first guess at the structure, which DFT may not use (10 atoms): 13 s on 4 vCPUs (AMD EPYC).", "r²SCAN+rVV10 single point, 4 runs (10 atoms): from 10 s (54 k-points, light settings) to 17 s (54 k-points, spin-polarised, light settings) on 4 vCPUs (AMD EPYC), summing to 59 s.", "r²SCAN+rVV10 relaxation (10 atoms, 60 k-points, 6 steps): 10 s on 16 vCPUs (AMD EPYC).", "r²SCAN+rVV10 single point with band energies, 2 runs (10 atoms, 72 k-points): 11 s (bands at 103 k-points) and 16 s (bands at 437 k-points) on 16 vCPUs (AMD EPYC).", "r²SCAN+rVV10 single point with band energies, 2 runs (10 atoms, 72 k-points): 11 s (bands at 7 k-points) and 13 s (bands at 18 k-points) on 4 vCPUs (AMD EPYC).", "Together these used 16 vCPU-minutes."]}}